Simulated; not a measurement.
{"formula": "LaWO4Br", "space_group": "C2/m", "property": "Bader charges", "method": {"name": "r²SCAN, with Bader's analysis of the density", "program": "our DFT code", "known_error": "In our tests on over 100 crystals, our DFT code's and VASP's mean charges of an element differed by 0.01 e in the median, and by about 0.3 e at most, in perchlorates, where our DFT code's match a calculation with all the electrons."}, "notes": ["Sites are numbered by element in the order of the structure's list, and are given only where an element's atoms differ by 0.05 e or more.", "A Bader charge is not an oxidation state: in a salt it's usually smaller, and in an alloy it also counts how the atoms share the space.", "Our own script averages the atoms' charges, and gives any maximum of the density on a bond between two like atoms of a non-metal or metalloid to those atoms.", "The values leave out spin–orbit coupling.", "The remaining notes are on the crystal's structure and ground state.", "In a wide-gap oxide of Ti, V, Nb, Ta, Mo or W, the gap in r²SCAN is typically 0 to 15% below the measured edge of absorption, by our tests."], "values": {"mean_charges_e": {"La": 2.25, "W": 2.98, "O": -1.13, "Br": -0.7}, "charges_of_unlike_sites_e": {"O1": -1.1, "O2": -1.11, "O3": -1.16}, "mean_basin_volumes_Å3": {"La": 19.0, "W": 11.7, "O": 17.5, "Br": 38.4}}, "structure": {"cell": {"a": 10.859, "b": 7.574, "c": 7.165, "beta": 106.24}, "sites": [["La", "4i", 0.2314, 0, 0.1297], ["W", "4i", 0.3656, 0, 0.739], ["O", "4i", 0.3002, 0, 0.4842], ["O", "4i", 0.4653, 0, 0.2027], ["O", "8j", 0.1904, 0.3168, 0.1489], ["Br", "4i", 0.0168, 0, 0.7534]], "relaxed_in": "r²SCAN", "starting_structure": "a calculated one from the Alexandria database"}, "ground_state": {"method": "r²SCAN", "program": "our DFT code", "energy_above_hull_meV_per_atom": 0, "magnetic_order": "none"}, "run_times": {"this_property": ["Our DFT code, r²SCAN single point with Bader charges (14 atoms, 144 k-points): 35 s on 4 vCPUs (Intel Xeon)."]}}